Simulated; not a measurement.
{"title": "The residual resistivity of CoSi (B20) with vacancies on sites of Co, 3.1 for each 100 of all its sites, which is 6% of its Co sites: a null result", "composition, at.%": {"Co": 48.4, "Si": 51.6}, "the perfect crystal": "CoSi (B20), P2_13 (198)", "series": ["The residual resistivity of CoSi (B20) with vacancies on sites of Co", "The residual resistivity of CoSi (B20) with defects, about 3 for each 100 of all the crystal's sites", "The residual resistivity of silicides with vacancies on sites of the other element, about 3 for each 100 of all the crystal's sites"], "method": "The Kubo–Greenwood formula, summed by our own script on the levels and velocities of plane-wave PAW DFT in VASP 6.6.1, in r²SCAN, PBEsol and LDA, all on structures that PBEsol relaxed at 400 eV on 2×2×2 k-points. Each method has one self-consistent run on each cell, on 8 other inequivalent k-points, at 400 eV, with a Gaussian smearing of 0.1 eV and the PBE PAW datasets Si and Co. These cells have no spin, since PBEsol, begun with parallel moments, had kept none over 0.15 μB by the end of its relaxation, though its iterations can lose weak ones. A periodic cell conducts perfectly by itself, so each one's conductivity, as a mean over directions, was summed with an added scattering rate η of 0.1 to 0.5 eV (a Lorentzian's half width), and fitted to 1/(ρ + aη) + cη. The result is the cells' mean ρ, and the extrapolation is our own. The atoms are at rest, so it leaves out phonons, as well as grain boundaries, surfaces, spin–orbit coupling and localisation beyond the cell.", "structures found by": "Three supercells of different shapes each had 96 Co and 96 Si sites. In each, 6 random Co atoms were taken out. Each cell was shaken and relaxed on the learned potential PET-MAD, and PBEsol then relaxed its atoms and its cell. The disorder is frozen in, and wasn't annealed. We didn't calculate whether the crystal would hold so much, or would hold it in this form, so a real film may instead have other defects, clusters or a second phase.", "our tests": "We compared about 680 of our results with about 3 defects for each 100 sites, in PBEsol, with the dilute limit by another method and program, which they needn't match exactly. In hosts with ample carriers, about 530 defects with no spin gave a median of 0.99 times that limit, with four fifths between 0.78 and 1.22 times, and all between 0.3 and 2.5. Another 70 weak scatterers, whose limit is under 5 µΩ·cm, gave 0.8 to 2.3 times, and 34 that were run with spin 0.2 to 1.9. In semimetals and other hosts with few carriers, 46 gave 0.1 to 3.3 times. That leaves out the cases that we call unresolved and ten whose guests lay in another place, and no larger amount was compared. The functionals share these errors, so their spread is no bound on them.", "lab check": "This method narrowly passed its lab check on crystals. r²SCAN (or PBEsol, for three with moments) was off by a factor of 1.32 on average, where our limit for passing is 1.35, against the measured residual resistivities of 21 crystals with 2 to 26% of vacancies or solutes. It gave 0.6 to 1.3 times the measured value, but 3.5 times for one nitride whose perfect crystal is unstable. It put in the right order all ten pairs that differ only in amount, and whose measured values differ by over 20%. None had interstitials or exchanged atoms, and none was of NiAl, TiN, Ru, Mo, Rh or Ir.", "results": {"r²SCAN": {"the residual resistivity, in µΩ·cm": null, "what the fit gave, which isn't to be taken as the resistivity, µΩ·cm": 258, "the same for the perfect crystal, which should give zero, µΩ·cm": 372.5, "states at the Fermi level, per eV and atom": 0.19, "the perfect crystal's states there": 0.15}, "PBEsol": {"the residual resistivity, in µΩ·cm": null, "what the fit gave, which isn't to be taken as the resistivity, µΩ·cm": 255, "the same for the perfect crystal, which should give zero, µΩ·cm": 312.2, "states at the Fermi level, per eV and atom": 0.19, "the perfect crystal's states there": 0.16}, "LDA": {"the residual resistivity, in µΩ·cm": null, "what the fit gave, which isn't to be taken as the resistivity, µΩ·cm": 250, "the same for the perfect crystal, which should give zero, µΩ·cm": 290.7, "states at the Fermi level, per eV and atom": 0.19, "the perfect crystal's states there": 0.17}}, "each element's rough share of the states at the Fermi level within the atoms' spheres, in r²SCAN, %": {"Co": 94, "Si": 6}, "the relaxed cells, in PBEsol": {"density, g/cm³": 6.62, "the perfect crystal's density, g/cm³": 6.85, "swelling over the perfect crystal with as many sites, % by volume (unsure by 0.5 points or more)": -1.0, "the largest principal strain of any cell against the perfect crystal, at equal volumes, % (unsure by up to 2 points)": 0.1, "rms move of the atoms from their sites, Å": 0.04, "shortest and typical distance from an atom of the first element to the nearest of the second, Å": {"Co–Co": [2.66, 2.68], "Co–Si": [2.23, 2.29], "Si–Si": [2.55, 2.69]}}, "the first cell": {"vectors, Å": [[0.002, -8.744, -8.745], [-0.006, -8.744, 8.745], [-13.116, -0.003, 0.006]], "atoms, Å": [["Si", -5.06, -9.42, 3.67], ["Si", -5.94, -12.48, 1.57], ["Si", -8.05, -11.74, 2.88], ["Si", -7.26, -10.26, 0.69], ["Si", -5.06, -5.06, -0.69], ["Si", -5.87, -8.05, -2.85], ["Si", -8.06, -7.25, -1.5], ["Si", -7.29, -5.84, -3.7], ["Si", -5.04, -5.07, 3.68], ["Si", -5.87, -8.07, 1.51], ["Si", -8.07, -7.25, 2.87], ["Si", -7.24, -5.88, 0.7], ["Si", -5.06, -13.8, -0.67], ["Si", -5.88, -8.06, 5.88], ["Si", -8.06, -15.97, -1.48], ["Si", -7.25, -5.87, 5.06], ["Si", -5.07, -9.42, 8.06], ["Si", -5.87, -3.7, -2.9], ["Si", -8.06, -2.88, -1.49], ["Si", -7.26, -10.24, 5.05], ["Si", -5.05, -9.43, -5.06], ["Si", -5.86, -3.7, 1.5], ["Si", -8.05, -2.87, 2.87], ["Si", -7.24, -1.5, 0.69], ["Si", -5.05, -9.43, -0.67], ["Si", -5.87, -12.43, -2.86], ["Si", -8.05, -11.62, -1.49], ["Si", -7.24, -10.25, -3.68], ["Si", -5.15, -13.76, 3.67], ["Si", -5.87, -8.04, -7.22], ["Si", -8.06, -7.25, -5.86], ["Si", -7.22, -14.58, 0.75], ["Si", -0.73, -9.39, 3.63], ["Si", -1.52, -12.42, 1.51], ["Si", -3.68, -11.61, 2.87], ["Si", -2.84, -10.19, 0.73], ["Si", -0.73, -5.12, -0.65], ["Si", -1.54, -8.02, -2.94], ["Si", -3.64, -7.21, -1.46], ["Si", -2.82, -5.93, -3.74], ["Si", -0.69, -5.05, 3.68], ["Si", -1.56, -8.09, 1.55], ["Si", -3.65, -7.28, 2.84], ["Si", -2.81, -5.94, 0.62], ["Si", -0.68, -13.79, -0.69], ["Si", -1.51, -8.07, 5.86], ["Si", -3.69, -15.98, -1.49], ["Si", -2.88, -5.87, 5.06], ["Si", -0.69, -9.43, 8.06], ["Si", -1.5, -3.69, -2.87], ["Si", -3.69, -2.88, -1.51], ["Si", -2.88, -10.24, 5.06], ["Si", -0.69, -9.43, -5.06], ["Si", -1.51, -3.69, 1.49], ["Si", -3.69, -2.88, 2.87], ["Si", -2.88, -1.5, 0.68], ["Si", -0.71, -9.41, -0.7], ["Si", -1.5, -12.42, -2.86], ["Si", -3.69, -11.61, -1.48], ["Si", -2.87, -10.24, -3.69], ["Si", -0.72, -5.11, -5.02], ["Si", -1.5, -8.04, -7.25], ["Si", -3.65, -7.2, -5.82], ["Si", -2.87, -14.62, 0.71], ["Si", -9.42, -9.46, 3.69], ["Si", -10.27, -12.41, 1.46], ["Si", -12.45, -11.62, 2.88], ["Si", -11.55, -10.31, 0.63], ["Si", -9.43, -5.05, -0.69], ["Si", -10.24, -8.07, -2.85], ["Si", -12.44, -7.25, -1.49], ["Si", -11.63, -5.87, -3.7], ["Si", -9.44, -5.06, 3.69], ["Si", -10.25, -8.06, 1.5], ["Si", -12.43, -7.26, 2.86], ["Si", -11.64, -5.88, 0.68], ["Si", -9.43, -13.81, -0.67], ["Si", -10.25, -8.06, 5.87], ["Si", -12.44, -7.25, 7.24], ["Si", -11.62, -5.88, 5.06], ["Si", -9.44, -9.43, 8.06], ["Si", -10.21, -3.71, -2.89], ["Si", -12.44, -2.88, -1.5], ["Si", -11.62, -10.25, 5.04], ["Si", -9.43, -9.43, -5.05], ["Si", -10.25, -3.69, 1.5], ["Si", -12.44, -11.61, -5.87], ["Si", -11.62, -1.5, 0.69], ["Si", -9.47, -9.49, -0.64], ["Si", -10.25, -12.42, -2.87], ["Si", -12.4, -11.58, -1.45], ["Si", -11.61, -10.25, -3.67], ["Si", -9.37, -13.74, 3.74], ["Si", -10.25, -8.05, -7.23], ["Si", -12.41, -7.24, -5.86], ["Si", -11.61, -14.6, 0.69], ["Co", -8.14, -12.49, 0.63], ["Co", -7.21, -9.39, 2.82], ["Co", -4.98, -10.3, 1.59], ["Co", -5.97, -11.58, 3.74], ["Co", -8.11, -8.13, -3.72], ["Co", -7.2, -4.99, -1.59], ["Co", -5.0, -5.93, -2.83], ["Co", -5.92, -7.19, -0.62], ["Co", -8.11, -8.11, 0.64], ["Co", -7.2, -5.01, 2.83], ["Co", -4.99, -5.93, 1.54], ["Co", -5.93, -7.2, 3.74], ["Co", -8.12, -8.1, 5.02], ["Co", -7.19, -13.75, -1.54], ["Co", -5.01, -5.93, 5.92], ["Co", -5.93, -15.93, -0.62], ["Co", -7.21, -9.38, 7.2], ["Co", -5.02, -10.29, 5.91], ["Co", -5.92, -2.83, -0.65], ["Co", -8.1, -3.74, 0.64], ["Co", -7.19, -9.39, -5.91], ["Co", -5.0, -10.29, -7.19], ["Co", -5.91, -11.57, -5.01], ["Co", -8.11, -12.47, -3.73], ["Co", -7.19, -9.39, -1.54], ["Co", -5.0, -10.28, -2.81], ["Co", -5.92, -11.57, -0.6], ["Co", -8.11, -8.1, -8.09], ["Co", -5.04, -14.65, 1.59], ["Co", -5.96, -7.15, -4.99], ["Co", -3.75, -12.49, 0.66], ["Co", -0.65, -10.28, 1.55], ["Co", -1.58, -11.52, 3.73], ["Co", -3.72, -8.09, -3.75], ["Co", -2.8, -5.04, -1.56], ["Co", -0.65, -5.95, -2.81], ["Co", -3.71, -8.11, 0.65], ["Co", -2.81, -5.02, 2.81], ["Co", -0.66, -5.96, 1.53], ["Co", -1.56, -7.21, 3.73], ["Co", -3.74, -8.13, 4.97], ["Co", -2.82, -13.75, -1.54], ["Co", -0.63, -5.92, 5.92], ["Co", -1.55, -15.93, -0.64], ["Co", -3.73, -12.49, 4.99], ["Co", -2.84, -9.37, 7.2], ["Co", -0.64, -10.29, 5.91], ["Co", -1.56, -2.82, -0.64], ["Co", -3.73, -3.75, 0.62], ["Co", -2.8, -9.33, -5.92], ["Co", -0.64, -10.29, -7.2], ["Co", -1.56, -11.57, -5.01], ["Co", -3.74, -12.48, -3.73], ["Co", -2.8, -9.32, -1.55], ["Co", -0.65, -10.29, -2.82], ["Co", -1.56, -11.56, -0.63], ["Co", -3.75, -16.84, 0.65], ["Co", -2.81, -13.77, 2.84], ["Co", -0.64, -14.68, 1.59], ["Co", -12.47, -12.47, 0.64], ["Co", -11.56, -9.4, 2.8], ["Co", -9.39, -10.32, 1.54], ["Co", -10.27, -11.59, 3.75], ["Co", -12.52, -8.1, -3.75], ["Co", -11.58, -5.01, -1.56], ["Co", -9.37, -5.9, -2.84], ["Co", -10.29, -7.2, -0.63], ["Co", -12.52, -8.13, 0.61], ["Co", -11.58, -5.01, 2.82], ["Co", -9.39, -5.92, 1.55], ["Co", -10.3, -7.2, 3.74], ["Co", -12.48, -8.12, 5.0], ["Co", -11.54, -13.71, -1.54], ["Co", -9.39, -14.66, -2.82], ["Co", -10.31, -15.94, -0.63], ["Co", -12.51, -12.49, 5.0], ["Co", -11.57, -9.39, 7.19], ["Co", -9.36, -10.34, 5.92], ["Co", -10.3, -2.83, -0.63], ["Co", -12.49, -3.74, 0.64], ["Co", -11.57, -9.38, -5.91], ["Co", -9.38, -10.29, -7.19], ["Co", -10.29, -11.56, -5.01], ["Co", -12.48, -12.47, -3.72], ["Co", -11.56, -9.4, -1.53], ["Co", -9.38, -10.32, -2.77], ["Co", -12.48, -16.84, 0.64], ["Co", -11.55, -13.75, 2.83], ["Co", -9.34, -14.66, 1.6], ["Co", -10.28, -7.19, -4.99]]}, "notes_on_the_results": {"doubts": ["This method couldn't resolve the resistivity, so none is given. The perfect crystal should give zero, but on average over the functionals it gives over half as much as these cells, as the fit can take low transitions between a crystal's own bands for scattering."]}, "run_times": ["relaxations with the learned potential PET-MAD, and not DFT, 4 runs (186 to 192 atoms): 29 to 34 s each on 4 vCPUs (AMD EPYC).", "PBEsol test for moments, in VASP, 4 runs (186 to 192 atoms): 1,008 to 2,025 s each on 32 vCPUs (AMD EPYC, Intel Xeon).", "PBEsol relaxation, in VASP, 4 runs (186 to 192 atoms): 966 to 1,262 s each on 32 vCPUs (AMD EPYC, Intel Xeon).", "r²SCAN single point with optical matrix elements, in VASP, 6 runs (186 to 192 atoms): 1,811 to 2,516 s each on 32 vCPUs (AMD EPYC).", "PBEsol single point with optical matrix elements, in VASP, 6 runs (186 to 192 atoms): 924 to 2,096 s each on 32 vCPUs (AMD EPYC, Intel Xeon).", "LDA single point with optical matrix elements, in VASP, 6 runs (186 to 192 atoms): 865 to 1,617 s each on 32 vCPUs (AMD EPYC, Intel Xeon)."]}